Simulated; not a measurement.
{"formula": "Ba2Ca2As2O", "space_group": "I4/mmm", "property": "Seebeck coefficient against doping and temperature", "of": {"carriers": "holes"}, "method": {"name": "Boltzmann equation at a constant relaxation time, on r²SCAN's bands with spin–orbit coupling and without rVV10", "program": "The DFT code and BoltzTraP2 26.3.1", "known_error": "In our tests on 18 doped crystals with gaps under 1 eV in r²SCAN, it missed 76 measured coefficients by 24 μV/K in the median, and nine in ten by under 100. Our checks add no k-points between the lines that a note describes, so a value can occasionally be off by several times what they show, above all where many bands cross near an edge, as in a supercell."}, "notes": ["Each mass is that of one parabolic band with as many holes and the same conductivity or Seebeck coefficient. Those are of the holes alone, and count the undoped crystal's own among them.", "The values without an axis are for grains of all orientations side by side.", "While one sign of carrier conducts, the coefficient depends on how the relaxation time changes with energy, and not on its length. The second set of values has scattering in proportion to the density of states, which in doped crystals missed measurements by more, nearly always falling short, and sometimes had the wrong sign.", "Doping only moves the Fermi level in the static crystal's bands, which is crude at 10²¹ per cm³. Phonon drag and polarons are left out, and whether the crystal can be so doped or so heated isn't calculated."], "caution": "Some of these results are doubtful; see the notes after them.", "values": {"net_doping_per_cm3": [1e+18, 1e+19, 1e+20, 1e+21], "seebeck_coefficient_microvolt_per_K": {"300 K": [379, 193, 69, 19], "600 K": [486, 294, 135, 62], "900 K": [312, 368, 198, 101]}, "seebeck_coefficient_with_scattering_by_density_of_states_microvolt_per_K": {"300 K": [322, 138, 18, -45], "600 K": [410, 218, 55, -45], "900 K": [157, 273, 99, -27]}, "seebeck_coefficient_by_axis_microvolt_per_K": {"a": {"300 K": [379, 193, 71, 18], "600 K": [487, 295, 137, 61], "900 K": [315, 370, 199, 100]}, "c": {"300 K": [380, 192, 49, null], "600 K": [467, 274, 101, null], "900 K": [255, 338, 168, 125]}}, "conductivity_over_relaxation_time_1e18_per_ohm_m_s": {"300 K": [0.086, 0.82, 6.3, 25], "600 K": [0.069, 0.67, 5.5, 24], "900 K": [0.078, 0.51, 4.4, 23]}, "conductivity_over_relaxation_time_by_axis_1e18_per_ohm_m_s": {"a": {"300 K": [0.12, 1.2, 8.9, 37], "600 K": [0.098, 0.95, 7.9, 36], "900 K": [0.11, 0.73, 6.3, 33]}, "c": {"300 K": [0.016, 0.15, 1.1, null], "600 K": [0.012, 0.12, 0.84, 2.3], "900 K": [0.013, 0.079, 0.61, 2.5]}}, "undoped_seebeck_coefficient_microvolt_per_K": {"300 K": -128, "600 K": -89, "900 K": -93}, "undoped_seebeck_coefficient_with_scattering_by_density_of_states_microvolt_per_K": {"300 K": -345, "600 K": -227, "900 K": -203}, "undoped_seebeck_coefficient_by_axis_microvolt_per_K": {"a": {"300 K": -119, "600 K": -84, "900 K": -91}, "c": {"300 K": -242, "600 K": -167, "900 K": -140}}, "undoped_conductivity_over_relaxation_time_1e18_per_ohm_m_s": {"300 K": 1.6e-06, "600 K": 0.0037, "900 K": 0.064}, "undoped_conductivity_over_relaxation_time_by_axis_1e18_per_ohm_m_s": {"a": {"300 K": 2.3e-06, "600 K": 0.0052, "900 K": 0.09}, "c": {"300 K": 3.3e-07, "600 K": 0.00073, "900 K": 0.011}}, "undoped_carriers_of_each_sign_per_cm3": {"300 K": 8600000000000.0, "600 K": 2.3e+16, "900 K": 4.9e+17}, "fermi_level_below_the_valence_band_top_eV": {"300 K": [-0.05, 0.02, 0.15, 0.4], "600 K": [-0.16, -0.04, 0.12, 0.37], "900 K": [-0.3, -0.13, 0.07, 0.34]}, "conductivity_mass_in_electron_masses": {"300 K": [0.33, 0.34, 0.45, 1.1], "600 K": [0.41, 0.42, 0.51, 1.2], "900 K": [0.54, 0.55, 0.64, 1.2]}, "seebeck_mass_in_electron_masses": {"300 K": [0.41, 0.42, 0.51, 0.64], "600 K": [0.48, 0.49, 0.57, 1.1], "900 K": [0.59, 0.6, 0.68, 1.2]}, "highest_power_factor_over_relaxation_time_1e10_W_per_m_K2_s": {"300 K": 3.3, "600 K": 10, "900 K": 23}, "doping_at_that_power_factor_per_cm3": {"300 K": 2e+19, "600 K": 2e+20, "900 K": 1e+21}, "seebeck_coefficient_at_that_power_factor_microvolt_per_K": {"300 K": 136, "600 K": 115, "900 K": 101}, "gap_of_these_bands_eV": 0.69}, "structure": {"cell": {"a": 4.692, "c": 16.899}, "sites": [["Ba", "4e", 0, 0, 0.1691], ["Ca", "4c", 0, 0.5, 0], ["As", "4e", 0, 0, 0.375], ["O", "2a", 0, 0, 0]], "relaxed_in": "r²SCAN+rVV10", "starting_structure": "a calculated one, made by putting other elements into a structure from the Materials Project or the Crystallography Open Database and relaxing it with the learned potential PET-OMat"}, "ground_state": {"method": "r²SCAN+rVV10", "program": "dft", "energy_above_hull_meV_per_atom": 0, "magnetic_order": "none"}, "notes_on_the_results": {"notes": ["The undoped crystal's own electrons and holes change the coefficient by 10 μV/K or more up to 10¹⁸ per cm³ at 900 K, and the second set's often at heavier doping and lower temperature too. Those values hang on the gap, and on giving electrons and holes the same relaxation time. r²SCAN usually makes a gap too narrow. HSE06 gives these bands a gap of 0.97 eV.", "The bands have a gap of 0.69 eV, against a gap of 0.80 eV without spin–orbit coupling.", "Within 0.3 eV of their top, the valence bands have maxima at the zone-boundary point k = (0, 0, 1) (one valley) and at the zone-boundary point k = (0, 0, 1) (one valley, 0.22 eV lower). Here k is in the reciprocal axes of the conventional cell. Valleys with a barrier of under 15 meV between them count as one. Where two bands cross, the interpolation can make the crossing look like a valley.", "The sums count the calculated bands' states within 1.2 eV of the band edges, with BoltzTraP2's limit on the Fermi function's argument (fd._FD_XMAX) set to 60. For the second set, our script finds the mean squared velocity at each energy in bins of 0.005 meV, on up to eight randomly shifted k-meshes.", "BoltzTraP2 interpolated the bands from 196 k-points that symmetry leaves distinct, and misses further points near the edges by about 1 meV. The crystal's lattice planes lie up to 8.4 Å apart, so each k-point near a band edge was put on a line of 12 across the zone, at right angles to those planes. As a check, the sums were repeated with lines of half as many, and with a Fourier series that is smoother from one line to the next, each time with other random shifts. That changes the given tables of Seebeck coefficients and conductivities by 4% or less, with a coefficient's size taken as at least 86 μV/K and at most 500. Any that it changes by over 5%, or doesn't give, is null, as is an axis's coefficient wherever its conductivity is. So is any mass or power factor that rests on one, or itself changes by over 10%, or whose best doping isn't settled.", "The undoped values hang on the gap, and the coefficient above all on the assumption that electrons and holes have the same relaxation time. At 300 and 600 K they hold only for a perfect crystal, since a real one's defects can outnumber so few carriers.", "The highest power factor is sought among the dopings of 10¹⁷ to 10²¹ per cm³ that give the coefficient the carriers' own sign, and leave the Fermi level within 0.5 eV of the gap. At 900 K it is still rising at one of those limits.", "The remaining notes are on the crystal's structure and ground state.", "At its size, the gap in r²SCAN+rVV10 is typically 20 to 40% too narrow, by our tests, and can be under half the real one."]}, "run_times": {"this_property": ["r²SCAN single point, 2 runs (7 atoms): 7 s (75 k-points) and 15 s (243 k-points) on 4 vCPUs (AMD EPYC).", "r²SCAN single point with band energies, 2 runs (7 atoms, 147 k-points): 10 s (bands at 3 k-points) and 18 s (bands at 66 k-points) on 4 vCPUs (AMD EPYC).", "r²SCAN+SOC single point with band energies, 3 runs (7 atoms, 100 k-points): from 10 s (bands at 30 k-points) to 13 s (bands at 28 k-points) on 16 vCPUs (Intel Xeon), summing to 34 s.", "r²SCAN+SOC single point with band energies (7 atoms, 100 k-points, bands at 3 k-points): 18 s on 4 vCPUs (Intel Xeon).", "r²SCAN+SOC single point with band energies (7 atoms, 100 k-points, bands at 118 k-points): 41 s on 4 vCPUs (Intel Xeon).", "BoltzTraP2, band interpolation and Boltzmann transport, 3 runs (7 atoms, 7 bands): from 13 s to 24 s (both of those: 196 irreducible k-points) on 4 vCPUs (AMD EPYC), summing to 57 s.", "BoltzTraP2, band interpolation and search for valleys (7 atoms, 7 bands, 84 irreducible k-points): 4 s on 4 vCPUs (AMD EPYC).", "Together these used 20 vCPU-minutes."]}}